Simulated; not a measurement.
{"formula": "Rb3LiTl4Cl8", "space_group": "C2/m", "property": "relaxed structure and formation energy", "method": {"name": "r²SCAN+rVV10", "program": "our DFT code"}, "notes": ["A learned potential took the relaxation's first steps, and DFT finished it. No distortion of lower symmetry was looked for, except any that an order of spins or orbitals brings, so the crystal may be unstable against one.", "The values with spin–orbit coupling rest on a further run, with no atom moved. All the others leave it out. In our tests on six compounds, our DFT code and VASP differed by 0.01 eV per atom on average in the coupling's effect on the formation energy.", "The hull is built from a list of measured and predicted phases of these elements, in the same method. Most of those were relaxed by a learned potential and then loosely by DFT, which in a few left the potential's cell as it was.", "Without spin–orbit coupling, which lowers free atoms of Tl, Pb, Bi and Po, the cohesive energy is too high.", "A label such as Rb1 counts that element's sites, in the structure's order.", "The formation energy is relative to bcc Rb, bcc Li, hcp Tl and Cl₂ molecules.", "Our list of phases has no other structure of this formula, so none was compared.", "Without spin–orbit coupling, the gap in r²SCAN+rVV10 of a halide of Tl or Pb is typically about 10% too narrow.", "With spin–orbit coupling a gap in r²SCAN+rVV10 is usually too narrow, so it needn't be nearer the real one than the gap without."], "caution": "Some of these results are doubtful; see the notes after them.", "structure": {"cell": {"a": 15.437, "b": 8.9, "c": 8.952, "beta": 124.54}, "sites": [["Rb", "2a", 0, 0, 0], ["Rb", "4e", 0.25, 0.25, 0], ["Li", "2b", 0, 0.5, 0], ["Tl", "2c", 0, 0, 0.5], ["Tl", "2d", 0, 0.5, 0.5], ["Tl", "4f", 0.25, 0.25, 0.5], ["Cl", "4i", 0.248, 0, 0.746], ["Cl", "4i", 0.2512, 0, 0.2538], ["Cl", "8j", 0.0013, 0.2821, 0.2216]], "relaxed_in": "r²SCAN+rVV10", "before_relaxation": {"source": "a calculated one from the Alexandria database", "space_group": "C2/m", "cell": {"a": 15.927, "b": 9.125, "c": 9.06, "beta": 124.32}, "sites": [["Rb", "2a", 0, 0, 0], ["Rb", "4e", 0.25, 0.25, 0], ["Li", "2b", 0, 0.5, 0], ["Tl", "2c", 0, 0, 0.5], ["Tl", "2d", 0, 0.5, 0.5], ["Tl", "4f", 0.25, 0.25, 0.5], ["Cl", "4i", 0.2344, 0, 0.7327], ["Cl", "4i", 0.2517, 0, 0.2539], ["Cl", "8j", 0.0006, 0.2888, 0.2156]]}}, "values": {"formation_energy_eV_per_atom": -1.654, "energy_above_hull_meV_per_atom": 75, "cohesive_energy_eV_per_atom": 3.16, "band_gap_eV": 3.44, "density_g_per_cm3": 4.47, "volume_Å3_per_atom": 31.66, "magnetic_order": "none", "formation_energy_with_spin_orbit_eV_per_atom": -1.61, "band_gap_with_spin_orbit_eV": 3.11, "dimensions_of_bonding": 3, "is_polar": false, "nearest_neighbours_Å": {"Li–Cl": 2.77, "Tl–Cl": 3.14, "Rb–Cl": 3.17}, "neighbours": {"Rb1 and Rb2": "6 Cl at 3.17 to 3.22 Å [RbCl₆ octahedron, angles 76 to 104°]", "Li": "6 Cl (4 at 2.77 and 2 at 3.21 Å) [LiCl₆ octahedron, uneven bonds]", "Tl1": "6 Cl (2 at 3.15 and 4 at 3.55 Å, the nearest two 180° apart)", "Tl2 and Tl3": "6 Cl at 3.14 to 3.19 Å [TlCl₆ octahedron, angles 76 to 104°]", "Cl1": "3 Tl (2 at 3.14 and 1 at 3.15 Å), 2 Rb at 3.17 Å and 1 Li at 3.21 Å", "Cl2": "3 Tl (2 at 3.14 and 1 at 3.16 Å) and 3 Rb (2 at 3.17 and 1 at 3.20 Å)", "Cl3": "1 Li at 2.77 Å, 3 Tl (1 at 3.17, 1 at 3.19 and 1 at 3.55 Å) and 2 Rb at 3.19 and 3.22 Å"}, "lowest_mixture_of_other_formulas": [{"formula": "TlCl", "space_group": "Pm-3m", "share_of_atoms": 0.5, "formation_energy_eV_per_atom": -1.214, "structure_is_from": "the Materials Project"}, {"formula": "Rb2LiCl3", "space_group": "Pnma", "share_of_atoms": 0.375, "formation_energy_eV_per_atom": -2.233, "structure_is_by_analogy": true}, {"formula": "RbCl", "space_group": "Pm-3m", "share_of_atoms": 0.125, "formation_energy_eV_per_atom": -2.282, "structure_is_from": "the Materials Project"}], "energy_above_that_mixture_meV_per_atom": 75}, "notes_on_the_results": {"notes": ["Through its 6 Cl, Li shares edges with 6 Tl, and corners with 6 Tl. Through its 6 Cl, Tl1 shares edges with 6 Tl, and corners with 6 Li. Through their 6 Cl, Tl2 and Tl3 each share edges with 2 Li and 6 Tl. That count leaves out Rb.", "The RbCl in the mixture lies 5 meV per atom below its usual form, which is in space group Fm-3m (COD 9009736).", "No moments survive from a start with parallel spins.", "Whether the band gap is direct is left open, since the calculated cell is nearly 4 copies of a smaller one, whose bands it folds together."], "on_the_method": {"known_error": "On compounds with a large volume per atom in our tests, it missed measured formation enthalpies by 0.06 eV per atom and volumes by 1.7% on average. Its competing phases and elements may have used any of our builds. Put on one zero, their energies agreed within 0.13 meV per atom in nine of ten, but about one magnetic run in fifty ended in another state."}}, "run_times": {"relaxation_and_ground_state": ["The learned potential PET-MAD, first guess at the structure, which DFT may not use (16 atoms): 13 s on 4 vCPUs (AMD EPYC).", "Our DFT code, r²SCAN+rVV10 single point, 2 runs (16 atoms, 16 k-points): 15 s and 23 s (spin-polarised) on 4 vCPUs (Intel Xeon).", "Our DFT code, r²SCAN+rVV10 relaxation, 2 runs (16 atoms): 11 s (72 k-points, 2 steps) and 13 s (16 k-points, 6 steps) on 16 vCPUs (Intel Xeon).", "Our DFT code, r²SCAN+rVV10 single point with band energies, 2 runs (16 atoms, 3×3×3 k-mesh): 13 s (bands at 66 k-points) and 16 s (bands at 40 k-points) on 16 vCPUs (Intel Xeon).", "Our DFT code, r²SCAN+rVV10+SOC single point with band energies, 2 runs (16 atoms, 16 k-points): 15 s (bands at 9 k-points) and 30 s (with a search for the band edges over many further k-points) on 16 vCPUs (Intel Xeon).", "Together these used 30 vCPU-minutes."]}}